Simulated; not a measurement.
{"series": "decomposition of an adsorbed fragment, as the top layers change (reaction: SiH₂Cl* → SiHCl* + H*; crystal: Si; face: (001)-2×1; cover of the other sites: none; site: the two atoms of one dimer; other atom's group: Cl)", "what_changes": "the top layers", "about": "These values are gathered from the members' own records, and the series may have further members that aren't given here. A pair of members is compared in the methods that have both. The methods disagree on it if two put it in opposite orders, each by more than any stated margin, and it's otherwise too close to tell if one is within that margin. Signs are counted likewise. A percentage is null where the mean size is within the margin. Agreement between methods doesn't show that they're right.", "quantities": [{"quantity": "the reaction energy, in eV", "methods_and_checks": ["Plane-wave PAW DFT on slabs in the DFT code, with no zero-point terms. A learned potential proposed the structures, r²SCAN+rVV10 converged them, and any other method is a single point on those. This sort of step missed our check against measurements. Against a barrier that we estimated from the measured lifetime of SiH₃ on Si(001) and an assumed prefactor, with zero-point terms added and the lowest of our mechanisms, r²SCAN+rVV10 was 0.34 eV too low (36% of its size). On the same structures the error was 0.34 eV (37%) in HSE06-D3(BJ), 0.53 eV (56%) in rev-vdW-DF2, 0.40 eV (43%) in RPBE. RPBE has no dispersion term, so can put a state that dispersion binds, as it does a large adsorbed molecule, far too high. The methods' agreement is therefore also counted without it."], "members": [{"member": "the crystal's own, at the two atoms of one dimer (Si–SiH₂Cl and Si–Cl)", "note": "Its own record lists a doubt. In one of its states a bare dimer is flat, and the methods disagree on what that costs.", "r²SCAN+rVV10": -0.91, "HSE06-D3(BJ)": -0.83, "rev-vdW-DF2": -0.76, "RPBE": -0.81}, {"member": "with its top layer of Ge, at the two atoms of one dimer (Ge–SiH₂Cl and Ge–Cl)", "note": "Its own record lists a doubt.", "r²SCAN+rVV10": -0.31, "HSE06-D3(BJ)": -0.26, "rev-vdW-DF2": -0.12, "RPBE": -0.14}], "agreement": {"margin": 0.03, "all methods but RPBE": {"on_each_member's_sign": {"agree": 2, "disagree": 0}, "on_each_pair's_order": {"agree": 1, "disagree": 0}}, "all methods": {"on_each_member's_sign": {"agree": 2, "disagree": 0}, "on_each_pair's_order": {"agree": 1, "disagree": 0}}, "HSE06-D3(BJ) against r²SCAN+rVV10": {"on_each_member's_sign": {"agree": 2, "disagree": 0}, "on_each_pair's_order": {"agree": 1, "disagree": 0}, "mean_difference": 0.065, "mean_absolute_difference_as_percent_of_the_mean_size": 10.7, "mean_absolute_difference_in_changes_between_members_as_percent_of_their_mean_size": 5.0}, "rev-vdW-DF2 against r²SCAN+rVV10": {"on_each_member's_sign": {"agree": 2, "disagree": 0}, "on_each_pair's_order": {"agree": 1, "disagree": 0}, "mean_difference": 0.17, "mean_absolute_difference_as_percent_of_the_mean_size": 27.9, "mean_absolute_difference_in_changes_between_members_as_percent_of_their_mean_size": 6.7}, "RPBE against r²SCAN+rVV10": {"on_each_member's_sign": {"agree": 2, "disagree": 0}, "on_each_pair's_order": {"agree": 1, "disagree": 0}, "mean_difference": 0.135, "mean_absolute_difference_as_percent_of_the_mean_size": 22.1, "mean_absolute_difference_in_changes_between_members_as_percent_of_their_mean_size": 11.7}}}]}